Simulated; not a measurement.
{"series": "Ions by the loss of Cl from AlCl3L (L neutral), in the gas", "what_changes": "the ligand L", "about": "These values are gathered from the members' own records, and the series may have further members that aren't given here. A pair of members is compared in the methods that have both. The methods disagree on it if two put it in opposite orders, each by more than any stated margin, and it's otherwise too close to tell if one is within that margin. Signs are counted likewise. A percentage is null where the mean size is within the margin. Agreement between methods doesn't show that they're right.", "quantities": [{"quantity": "the threshold at 0 K of dissociative attachment, with the electron on what is lost, in eV"}, {"quantity": "the threshold at 0 K of dissociative ionisation, in eV", "methods_and_checks": ["A threshold is the least energy that an electron has to bring for the parts at rest, with no barrier or resonance calculated, and a negative one means that the step gives out energy. Single points in PySCF, in a triple-zeta basis with diffuse functions (quadruple zeta for CCSD(T)), on ωB97X-D3(BJ) structures, with a shared spin–orbit shift and, unless the value is vertical, zero-point energy. A member may never have been made. Each ion has the lowest form that any start reached. Other isomers weren't searched for, and may lie lower. The check that follows covers only the members that are marked as within it. On 16 measured thresholds of dissociative ionisation (of halomethanes, three hydrides and three carbonyls), ωB97M-V is off by a mean of 0.25 eV (2.1%), which passes the limit of 3% that was set beforehand, as do its trends."], "members": [{"member": "e⁻ + AlCl3(C2H4) → AlCl2(C2H4)⁺ + Cl + 2 e⁻ (L = C2H4, ethylene)", "ωB97M-V": 11.58, "PBE0-D3(BJ)": 11.55, "r²SCAN-D4": 11.6, "B2GP-PLYP-D3(BJ)": 11.54, "CCSD(T)": 11.6}, {"member": "e⁻ + AlCl3(CO) → AlCl2(CO)⁺ + Cl + 2 e⁻ (L = CO, carbonyl)", "ωB97M-V": 12.09, "PBE0-D3(BJ)": 12.08, "r²SCAN-D4": 12.13, "B2GP-PLYP-D3(BJ)": 12.02, "CCSD(T)": 12.09}, {"member": "e⁻ + AlCl3(PH3) → AlCl2(PH3)⁺ + Cl + 2 e⁻ (L = PH3, phosphine)", "ωB97M-V": 11.47, "PBE0-D3(BJ)": 11.42, "r²SCAN-D4": 11.48, "B2GP-PLYP-D3(BJ)": 11.39, "CCSD(T)": 11.46}, {"member": "e⁻ + AlCl3(PMe3) → AlCl2(PMe3)⁺ + Cl + 2 e⁻ (L = PMe3, trimethylphosphine)", "ωB97M-V": 10.92, "PBE0-D3(BJ)": 10.85, "r²SCAN-D4": 10.91, "B2GP-PLYP-D3(BJ)": 10.86, "CCSD(T)": 10.93}, {"member": "e⁻ + AlCl3(AsH3) → AlCl2(AsH3)⁺ + Cl + 2 e⁻ (L = AsH3, arsine)", "ωB97M-V": 11.48, "PBE0-D3(BJ)": 11.44, "r²SCAN-D4": 11.5, "B2GP-PLYP-D3(BJ)": 11.41, "CCSD(T)": 11.46}, {"member": "e⁻ + AlCl3(NH3) → AlCl2(NH3)⁺ + Cl + 2 e⁻ (L = NH3, ammine)", "ωB97M-V": 11.45, "PBE0-D3(BJ)": 11.43, "r²SCAN-D4": 11.48, "B2GP-PLYP-D3(BJ)": 11.4, "CCSD(T)": 11.47}, {"member": "e⁻ + AlCl3(NHMe2) → AlCl2(NHMe2)⁺ + Cl + 2 e⁻ (L = NHMe2, dimethylamine)", "ωB97M-V": 11.24, "PBE0-D3(BJ)": 11.2, "r²SCAN-D4": 11.26, "B2GP-PLYP-D3(BJ)": 11.18, "CCSD(T)": 11.25}, {"member": "e⁻ + AlCl3(NMe3) → AlCl2(NMe3)⁺ + Cl + 2 e⁻ (L = NMe3, trimethylamine)", "ωB97M-V": 11.19, "PBE0-D3(BJ)": 11.14, "r²SCAN-D4": 11.19, "B2GP-PLYP-D3(BJ)": 11.12, "CCSD(T)": 11.2}, {"member": "e⁻ + AlCl3(py) → AlCl2(py)⁺ + Cl + 2 e⁻ (L = py, pyridine)", "ωB97M-V": 10.82, "PBE0-D3(BJ)": 10.79, "r²SCAN-D4": 10.85, "B2GP-PLYP-D3(BJ)": 10.77, "CCSD(T)": 10.85}, {"member": "e⁻ + AlCl3(NCMe) → AlCl2(NCMe)⁺ (rearranged) + Cl + 2 e⁻ (L = NCMe, acetonitrile)", "note": "AlCl2(NCMe)⁺ has 1 stretched or broken Al–C bond (3.03 Å). So this value isn't comparable with an intact ion's.", "ωB97M-V": 10.98, "PBE0-D3(BJ)": 10.95, "r²SCAN-D4": 10.99, "B2GP-PLYP-D3(BJ)": 10.95, "CCSD(T)": 11.04}, {"member": "e⁻ + AlCl3(OH2) → AlCl2(OH2)⁺ + Cl + 2 e⁻ (L = OH2, aqua)", "ωB97M-V": 11.52, "PBE0-D3(BJ)": 11.51, "r²SCAN-D4": 11.56, "B2GP-PLYP-D3(BJ)": 11.46, "CCSD(T)": 11.53}, {"member": "e⁻ + AlCl3(thf) → AlCl2(thf)⁺ + Cl + 2 e⁻ (L = thf, tetrahydrofuran)", "ωB97M-V": 10.99, "PBE0-D3(BJ)": 10.96, "r²SCAN-D4": 11.01, "B2GP-PLYP-D3(BJ)": 10.92, "CCSD(T)": 11.0}, {"member": "e⁻ + AlCl3(SMe2) → AlCl2(SMe2)⁺ + Cl + 2 e⁻ (L = SMe2, dimethyl sulfide)", "ωB97M-V": 11.24, "PBE0-D3(BJ)": 11.2, "r²SCAN-D4": 11.24, "B2GP-PLYP-D3(BJ)": 11.18, "CCSD(T)": 11.25}], "agreement": {"margin": 0.05, "all methods": {"on_each_member's_sign": {"agree": 13, "disagree": 0}, "on_each_pair's_order": {"agree": 68, "disagree": 0, "too_close_to_tell": 10}}, "PBE0-D3(BJ) against ωB97M-V": {"on_each_member's_sign": {"agree": 13, "disagree": 0}, "on_each_pair's_order": {"agree": 68, "disagree": 0, "too_close_to_tell": 10}, "mean_difference": -0.0346, "mean_absolute_difference_as_percent_of_the_mean_size": 0.3, "mean_absolute_difference_in_changes_between_members_as_percent_of_their_mean_size": 4.8}, "r²SCAN-D4 against ωB97M-V": {"on_each_member's_sign": {"agree": 13, "disagree": 0}, "on_each_pair's_order": {"agree": 68, "disagree": 0, "too_close_to_tell": 10}, "mean_difference": 0.0177, "mean_absolute_difference_as_percent_of_the_mean_size": 0.2, "mean_absolute_difference_in_changes_between_members_as_percent_of_their_mean_size": 4.6}, "B2GP-PLYP-D3(BJ) against ωB97M-V": {"on_each_member's_sign": {"agree": 13, "disagree": 0}, "on_each_pair's_order": {"agree": 69, "disagree": 0, "too_close_to_tell": 9}, "mean_difference": -0.0592, "mean_absolute_difference_as_percent_of_the_mean_size": 0.5, "mean_absolute_difference_in_changes_between_members_as_percent_of_their_mean_size": 4.0}, "CCSD(T) against ωB97M-V": {"on_each_member's_sign": {"agree": 13, "disagree": 0}, "on_each_pair's_order": {"agree": 69, "disagree": 0, "too_close_to_tell": 9}, "mean_difference": 0.0123, "mean_absolute_difference_as_percent_of_the_mean_size": 0.1, "mean_absolute_difference_in_changes_between_members_as_percent_of_their_mean_size": 5.2}}}, {"quantity": "the threshold at 0 K of dissociative attachment, with the electron on what remains, in eV"}]}